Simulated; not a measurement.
{"formula": "Zr2CuZn3", "space_group": "P6_3/mmc", "property": "electric field gradients and quadrupole couplings", "method": {"name": "r²SCAN", "program": "dft", "known_error": "In our tests on 74 crystals, none a known magnet or with a U, 83 quadrupole couplings lay typically 10% from the measured ones, but small ones can be far off, and in four salts with nearly degenerate d orbitals Fe's Mössbauer splittings were mostly 1.6 to 3 times too large."}, "notes": ["The gradients are for atoms at rest. Vzz is the tensor's principal value of largest size. A coupling is the size of eQVzz/h, for the isotope's tabulated quadrupole moment Q (Stone, IAEA, INDC(NDS)-0833, 2021).", "The gradients are those of the magnetic state, whose order, uneven filling of the orbitals or slight distortion can give a site a gradient or an asymmetry that the structure's symmetry forbids. Where it makes a site's atoms differ, the largest is given. An NQR line leaves out the hyperfine field of that order, which would split it.", "The remaining notes are on the crystal's structure and ground state.", "r²SCAN can give a metal moments that are too large, or that the real one lacks, and can choose the wrong order."], "caution": "Some of these results are doubtful; see the notes after them.", "values": {"sites": {"Zr": {"Vzz_1e21_V_per_m2": 2.92, "asymmetry": 0.0, "isotope": "91Zr", "quadrupole_coupling_size_MHz": 12.4, "highest_NQR_line_MHz": 3.73}, "Cu": {"Vzz_1e21_V_per_m2": 1.74, "asymmetry": 0.0, "Vzz_axis": "along c", "isotope": "63Cu", "quadrupole_coupling_size_MHz": 9.26, "highest_NQR_line_MHz": 4.63}, "Zn": {"Vzz_1e21_V_per_m2": 3.24, "asymmetry": 0.01, "isotope": "67Zn", "quadrupole_coupling_size_MHz": 9.56, "highest_NQR_line_MHz": 2.87}}}, "structure": {"cell": {"a": 5.19, "c": 8.33}, "sites": [["Zr", "4f", "1/3", "2/3", 0.063], ["Cu", "2a", 0, 0, 0], ["Zn", "6h", 0.8327, 0.6654, 0.25]], "relaxed_in": "r²SCAN", "starting_structure": "a calculated one from the Alexandria database"}, "ground_state": {"method": "r²SCAN", "program": "dft", "energy_above_hull_meV_per_atom": 21, "magnetic_order": "ferromagnetic"}, "notes_on_the_results": {"notes": ["By Löwdin's projections, Cu's d orbitals hold 9.72 electrons, and dxy + dx²−y² − (dxz + dyz)/2 − dz² is −0.02, with z along the axis of Vzz. These counts move charge from anions to cations, so they compare only between sites with like neighbours, and to about 0.03 electron. A positive imbalance makes Vzz more positive, but uneven p orbitals, which aren't counted, often outweigh it.", "At Zr and Zn, a coarser mesh of k-points may change the gradient by up to a quarter, or by 0.04 × 10²¹ V/m² where it is small."]}, "run_times": {"this_property": ["r²SCAN single point with electric field gradients, 2 runs (12 atoms, spin-polarised): 29 s (600 k-points) and 36 s (1,152 k-points) on 16 vCPUs (AMD EPYC).", "r²SCAN single point (12 atoms, 600 k-points, spin-polarised): 33 s on 16 vCPUs (AMD EPYC).", "Together these used 26 vCPU-minutes."]}}